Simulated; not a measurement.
{"formula": "NbPd8", "space_group": "I4/mmm", "property": "electric field gradients and quadrupole couplings", "method": {"name": "r²SCAN", "program": "our DFT code", "known_error": "In our tests on 74 crystals, 83 quadrupole couplings of various elements lay typically 10% from the measured ones, and within 25% four times in five, though small ones can be far off."}, "notes": ["The gradients are for atoms at rest. Vzz is the tensor's principal value of largest size. A coupling is the size of eQVzz/h, for the isotope's tabulated quadrupole moment Q (Stone, IAEA, INDC(NDS)-0833, 2021). A site's number counts its element's sites in the structure's order."], "caution": "Some of these results are doubtful; see the notes after them.", "structure": {"cell": {"a": 8.295, "c": 3.938}, "sites": [["Nb", "2a", 0, 0, 0], ["Pd", "8h", 0.3362, 0.3362, 0], ["Pd", "8i", 0.3294, 0, 0]], "relaxed_in": "r²SCAN", "starting_structure": "a calculated one from the Open Quantum Materials Database"}, "values": {"sites": {"Nb": {"Vzz_1e21_V_per_m2": -1.08, "asymmetry": 0.0, "Vzz_axis": "along c", "isotope": "93Nb", "quadrupole_coupling_size_MHz": 8.39, "highest_NQR_line_MHz": 1.4}, "Pd1": {"Vzz_1e21_V_per_m2": -5.88, "asymmetry": 0.11, "isotope": "105Pd", "quadrupole_coupling_size_MHz": 93.9, "highest_NQR_line_MHz": 28.1}, "Pd2": {"Vzz_1e21_V_per_m2": 6.86, "asymmetry": 0.09, "isotope": "105Pd", "quadrupole_coupling_size_MHz": 109, "highest_NQR_line_MHz": 32.8}}}, "ground_state": {"method": "r²SCAN", "program": "our DFT code", "energy_above_hull_meV_per_atom": 0, "magnetic_order": "none"}, "notes_on_the_results": {"notes": ["By Löwdin's projections, Nb's d orbitals hold 3.90 electrons, and dxy + dx²−y² − (dxz + dyz)/2 − dz² is −0.01, with z along the axis of Vzz. These counts move charge from anions to cations, so they compare only between sites with like neighbours, and to about 0.03 electron. A positive imbalance makes Vzz more positive, but uneven p orbitals, which aren't counted, often outweigh it.", "The gradient at Pd1 and Pd2 is what is left of large parts that cancel. In our repeats of gradients over 0.3 × 10²¹ V/m² that passed our other checks, our DFT code's and VASP's sizes differed by over a quarter at 3 of 36 sites of Pd and 12 of 55 of Pt.", "At Pd1 and Pd2, a coarser mesh of k-points may change the gradient by up to a quarter, or by 0.04 × 10²¹ V/m² where it is small."]}, "run_times": {"this_property": ["Our DFT code, r²SCAN single point with electric field gradients (9 atoms, 3,000 k-points): 16 s on 16 vCPUs (AMD EPYC).", "Our DFT code, r²SCAN single point with electric field gradients (9 atoms, 1,440 k-points): 28 s on 4 vCPUs (AMD EPYC).", "Our DFT code, r²SCAN single point (9 atoms, 648 k-points): 27 s on 4 vCPUs (AMD EPYC).", "Together these used 7.9 vCPU-minutes."]}}